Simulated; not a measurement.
{"formula": "Ag3Sb4F24", "space_group": "I-43d", "property": "surface energy and work function", "of": {"face": "(1 1 0)", "terminations": ["F (out of 3 F), with Ag at 0.62 Å, F at 1.07 Å, 2 F (out of 3 F) at 1.31 Å and F at 1.52 Å beneath it as cut", "F (out of 3 F), with F at 1.07 Å, 2 F (out of 3 F) at 1.31 Å and F at 1.52 Å beneath it as cut"]}, "method": {"name": "r²SCAN on a slab", "program": "dft"}, "notes": ["The cut isn't flat, but goes round some atoms.", "The cut breaks 3.7 Ag–F (2.30 Å) bonds per nm², besides 7.4 Ag–F (2.73 Å) contacts, for the two new faces together.", "The slab's two sides differ, so its energy and stress are their means, and any pair of numbers is in the order of the terminations.", "The slab is bare and stoichiometric. A learned potential (PET-OMat) chose its cut and starting positions, from which r²SCAN relaxed it, with its middle held.", "The values leave out spin–orbit coupling.", "The remaining notes are on the crystal's structure and ground state.", "Without a U, r²SCAN can turn an insulating oxide or halide with moments into a metal.", "r²SCAN can give a metal moments that are too large, or that the real one lacks, and can choose the wrong order."], "caution": "Some of these results are doubtful; see the notes after them.", "structure": {"cell": {"a": 12.349}, "sites": [["Ag", "12a", 0.375, 0, 0.25], ["Sb", "16c", 0.0621, 0.0621, 0.0621], ["F", "48e", 0.0144, 0.4341, 0.3965], ["F", "48e", 0.0125, 0.1348, 0.1865]], "relaxed_in": "r²SCAN", "starting_structure": "a calculated one from the Materials Project", "slab": {"atoms": 124, "thickness_A": 17.5, "surface_cell": {"a": 10.69, "b": 10.69, "gamma": 109.5}}}, "values": {"mean_surface_energy_J_per_m2": null, "work_function_eV": null}, "ground_state": {"method": "r²SCAN", "program": "dft", "energy_above_hull_meV_per_atom": 0, "magnetic_order": "ferromagnetic"}, "notes_on_the_results": {"notes": ["More than 3.5 Å below the face, neighbouring atoms move 1.8 Å against each other as the slab relaxes, so it may no longer be a piece of this crystal. So its figures are unreliable, and none is given as a value.", "The remaining notes are on the crystal's structure and ground state.", "The Ag ions lie on a symmetry axis and, by a rough count from the net moment, may have their d level partly filled. Uniform strains that split it led to no clearly lower state, but no run started from a Jahn–Teller distortion that alternates from ion to ion. So r²SCAN could have missed a gap that needs such a distortion, or an order of the orbitals or charges.", "The ground state's Fermi level lies about 0.3 eV above a gap of about 0.4 eV, with 4 electrons between them for every 62 atoms, and less than 0.1 eV below a gap of about 2.7 eV, with 2 holes between them for every 62 atoms. A functional without exact exchange, or a high symmetry, can spread out a carrier that the real crystal traps."], "on_the_method": {"known_error": "None applies, since it gives no value."}}, "run_times": {"this_property": ["The learned potential PET-OMat, first guess at the structure, which DFT may not use (62 atoms): 13 s on 4 vCPUs (AMD EPYC).", "The learned potential PET-OMat, screening and relaxations of candidate slabs, 4 runs: from 9 s (at most 96 atoms) to 6.2 min (at most 152 atoms, 2 faces) on 16 vCPUs (Intel Xeon), summing to 11 min.", "r²SCAN relaxation in a fixed cell (124 atoms, 9 k-points, spin-polarised, cell with vacuum, 8 steps): 12 min on 16 vCPUs (AMD EPYC).", "r²SCAN relaxation in a fixed cell (124 atoms, 16 k-points, spin-polarised, cell with vacuum, 10 steps): 14 min on 32 vCPUs (AMD EPYC).", "r²SCAN single point, 3 runs (spin-polarised): from 6.5 min (62 atoms, 275 k-points) to 8.6 min (124 atoms, 25 k-points, cell with vacuum) on 16 vCPUs (AMD EPYC), summing to 22 min.", "r²SCAN single point (124 atoms, 36 k-points, spin-polarised, cell with vacuum): 7.8 min on 32 vCPUs (AMD EPYC).", "Together these used 24 vCPU-hours.", "These runs were for 2 cuts of its faces together."]}}